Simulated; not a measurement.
{"formula": "LaAg8Te6", "space_group": "R-3", "property": "relaxed structure and formation energy", "method": {"name": "r²SCAN+rVV10", "program": "dft", "known_error": "On compounds with a large volume per atom in our tests, it missed measured formation enthalpies by 0.06 eV per atom and volumes by 1.7% on average. Its competing phases and elements may have used any of our builds. Put on one zero, their energies agreed within 0.13 meV per atom in nine of ten, but about one magnetic run in fifty ended in another state."}, "notes": ["A learned potential took the relaxation's first steps, and DFT finished it. No distortion of lower symmetry was looked for, except any that an order of spins or orbitals brings, so the crystal may be unstable against one.", "The values with spin–orbit coupling rest on a further run, with no atom moved. All the others leave it out.", "The hull is built from a list of measured and predicted phases of these elements, in the same method. Most of those were relaxed by a learned potential and then loosely by DFT, which in a few left the potential's cell as it was.", "In our tests the cohesive energies of 22 transition metals missed by 0.4 eV per atom on average, and a compound carries its elements' errors in proportion.", "The states at the Fermi level are averaged over about 0.1 eV.", "A label such as Ag1 counts that element's sites, in the structure's order.", "The formation energy is relative to fcc Ag, double hcp La and trigonal Te.", "Our list of phases has no other structure of this formula, so none was compared."], "structure": {"cell": {"a": 7.714, "c": 22.88}, "sites": [["Ag", "6c", 0, 0, 0.4351], ["Ag", "18f", 0.0286, 0.256, 0.138], ["La", "3a", 0, 0, 0], ["Te", "18f", 0.0029, 0.2988, 0.2602]], "relaxed_in": "r²SCAN+rVV10", "before_relaxation": {"source": "a calculated one from the Alexandria database", "space_group": "R-3", "cell": {"a": 7.866, "c": 23.021}, "sites": [["Ag", "6c", 0, 0, 0.4337], ["Ag", "18f", 0.0266, 0.2569, 0.1373], ["La", "3a", 0, 0, 0], ["Te", "18f", 0.0013, 0.3026, 0.26]]}}, "values": {"formation_energy_eV_per_atom": -0.349, "energy_above_hull_meV_per_atom": 44, "cohesive_energy_eV_per_atom": 3.32, "band_gap_eV": 0.0, "states_at_fermi_level_per_eV_per_atom": 0.35, "unenhanced_sommerfeld_coefficient_mJ_per_K2_per_mol_of_atoms": 0.83, "density_g_per_cm3": 7.47, "volume_Å3_per_atom": 26.2, "magnetic_order": "none", "formation_energy_with_spin_orbit_eV_per_atom": -0.347, "band_gap_with_spin_orbit_eV": 0.0, "states_at_fermi_level_with_spin_orbit_per_eV_per_atom": 0.3, "dimensions_of_bonding": 3, "is_polar": false, "nearest_neighbours_Å": {"Ag–Te": 2.78, "La–Te": 3.21}, "neighbours": {"Ag1": "3 Te at 2.78 Å and 4 Ag at 2.97 Å", "Ag2": "4 Te (3 at 2.81 to 2.87 and 1 at 3.48 Å), 7 Ag at 2.92 to 3.56 Å and 1 La at 3.67 Å", "La": "6 Te at 3.21 Å and 6 Ag at 3.67 Å [LaTe₆ octahedron, angles 85 to 95°]", "Te": "5 Ag (4 at 2.78 to 2.87 and 1 at 3.48 Å) and 1 La at 3.21 Å"}, "lowest_mixture_of_other_formulas": [{"formula": "Ag2Te", "space_group": "P2_1/c", "share_of_atoms": 0.8, "formation_energy_eV_per_atom": -0.081, "structure_is_from": "the Materials Project"}, {"formula": "LaTe2", "space_group": "P4bm", "share_of_atoms": 0.2, "formation_energy_eV_per_atom": -1.642, "structure_is_from": "the Materials Project"}], "energy_above_that_mixture_meV_per_atom": 44}, "notes_on_the_results": {"notes": ["Through its 3 Te, Ag1 shares edges with 3 Ag, and corners with 6 Ag (Ag–Te–Ag 79 to 128°) and 3 La. Through its 4 Te, Ag2 shares edges with 4 Ag and 1 La, and corners with 8 Ag (Ag–Te–Ag 70 to 128°) and 2 La. Through its 6 Te, La shares edges with 6 Ag, and corners with 18 Ag.", "The relaxed crystal is itself among the listed phases, one from Alexandria.", "No lower state came from starting with parallel spins.", "Its Fermi level lies about 0.5 eV below a gap of about 1.1 eV, with 1 hole between them for every 15 atoms."]}, "run_times": {"relaxation_and_ground_state": ["The learned potential PET-MAD, first guess at the structure, which DFT may not use (15 atoms): 15 s on 4 vCPUs (AMD EPYC).", "r²SCAN+rVV10 single point, 5 runs (15 atoms): from 7 s (25 k-points, spin-polarised) to 63 s (245 k-points) on 4 vCPUs, summing to 2.1 min.", "r²SCAN+rVV10 relaxation (15 atoms, 100 k-points, 6 steps): 74 s on 4 vCPUs (Intel Xeon Platinum 8375C).", "r²SCAN+rVV10 single point with band energies (15 atoms, 5×5×5 k-mesh, bands at 112 k-points): 3 s on one H100 GPU.", "r²SCAN+rVV10 single point with density of states (15 atoms, 4×4×4 k-mesh, 8×8×8 k-mesh for the density of states): 3 s on one H100 GPU.", "r²SCAN+rVV10+SOC single point with density of states (15 atoms, 4×4×4 k-mesh, 8×8×8 k-mesh for the density of states): 4 s on one H100 GPU.", "Together these used 14 vCPU-minutes and 11 s of an H100."]}}